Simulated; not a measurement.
{"formula": "Sc5Co2Pd", "space_group": "I4/mcm", "property": "magnetic ground state among collinear orders", "method": {"name": "r²SCAN", "program": "dft", "known_error": "On metals of V to Ni other than oxides and halides in our tests, it told rightly whether a magnet has a net moment or is an antiferromagnet in 82 of 96, made strong magnets' net moments 14% too large on average, and gave moments to 13 of 22 that have no magnetic order. Its competing phases and elements may have used any of our builds. Put on one zero, their energies agreed within 0.13 meV per atom in nine of ten, but about one magnetic run in fifty ended in another state."}, "notes": ["The moments are spins alone, and a site's is that within a sphere whose radius is about 0.4 of its atom's shortest bond.", "A label such as Sc2 counts that element's sites, in the structure's order.", "r²SCAN puts the magnetic metals Cr, Fe and Co too low in energy beside many of their compounds, so one that has been made can seem unstable, most of all where that element is among its competing phases.", "Plain r²SCAN's moments in the antiferromagnetic metals that we tested were about right where the measured ones are large, but 1 to 2 μB too high where those are about 2 μB or less. Plain r²SCAN also gives moments, small or large, to many metals that have no magnetic order."], "caution": "Some of these results are doubtful; see the notes after them.", "values": {"magnetic_order": "antiferromagnetic", "kind_of_order_is_decided_in_this_method": false, "net_moment_μB_per_formula_unit": 0.0, "site_moments_μB": {"Sc2": [0.09, -0.09, 0.0], "Co": [0.68, -0.68, 0.65, -0.65]}, "list_of_orders": [{"order": "the ground state's order (spins opposed in half of the Co–Co pairs at 3.79 Å and all at 6.82 Å)", "energy_meV_per_magnetic_atom": -1.1}, {"order": "spins opposed in none of the Co–Co pairs at 3.79 Å and all at 6.82 Å (0.4 μB on Co)", "energy_meV_per_magnetic_atom": -0.8}, {"order": "parallel spins on Co (0.4 μB on Co)", "energy_meV_per_magnetic_atom": -0.2}, {"order": "no moments", "energy_meV_per_magnetic_atom": 0}]}, "structure": {"cell": {"a": 6.694, "c": 13.401}, "sites": [["Sc", "4c", 0, 0, 0], ["Sc", "16l", 0.1754, 0.6754, 0.1403], ["Co", "8h", 0.3836, 0.8836, 0], ["Pd", "4a", 0, 0, 0.25]], "relaxed_in": "r²SCAN", "starting_structure": "a calculated one from the Alexandria database"}, "ground_state": {"method": "r²SCAN", "program": "dft", "energy_above_hull_meV_per_atom": 55}, "notes_on_the_results": {"notes": ["By their coarse meshes of k-points, the list's energies can be several meV off.", "The magnetic order is undecided, since the lowest states are too close to rank with confidence. The values are for one of them. Spins are parallel out to 2.20 Å, and opposed in half of the Co–Co pairs at 3.80 Å and in all at 5.37 Å. The spins form alternating (110) layers, 1.1 to 2.5 Å apart. DFT often gives a metal weak moments that the real one lacks, so this one's may not be real.", "This is the lowest state found from ten collinear starts. The list's distances and energies, per Co, are from rougher runs with fewer k-points, on the structure relaxed from parallel spins. With the full k-points, and relaxed only where that promised a gain, this state lies 2.9 meV per Co below the state whose large Co spins are parallel.", "In its magnetic order, a distortion strains the crystal by up to 0.3%, which is averaged out in the structure that is given."]}}